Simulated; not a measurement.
{"molecule": "Ti(NEtMe)3", "what": "How tris(ethylmethylamido)titanium ionises, takes up an electron and breaks into ions, in the gas", "formula": "C9H24N3Ti", "ligands": {"NEtMe": "ethylmethylamido"}, "about": "Each species is calculated as one molecule in vacuum, in its lowest form found. Molecules are chosen to fill series, and some have never been made.", "series": ["The ions of M(NEtMe)3, in the gas", "The ions of TiX3, in the gas", "The ions of TiCl₃₋ₙ(NEtMe)ₙ, in the gas", "The ions of Ti(NEtMe)ₙ, in the gas", "Ions by the loss of NEtMe from M(NEtMe)3, in the gas", "Ions by the loss of X from TiX3, in the gas", "Ions by the loss of NEtMe from Ti(NEtMe)ₙ, in the gas"], "method": {"program": "PySCF 2.15.1, with density fitting. Our own code converges most of its orbitals, by direct minimisation, moves the atoms, and does some of its sums in a faster order.", "structures": "Relaxed in ωB97X-D3(BJ) and def2-TZVP (def2-SVP on C and H past 12 atoms), with core potentials beyond Kr, and with diffuse s and p functions for an anion. Differences of its forces gave the harmonic vibrations. Hirshfeld's charges and spins rest on spherical, spin-restricted Hartree–Fock atoms in their ground configurations, with fractional fillings.", "search": "A neutral's shapes, conformers and spins were searched with the learned potential OrbMol-v2, and then with DFT. Each ion was relaxed in its likely spins, first in def2-SVP, from the neutral's structure, from forms that the potential proposed and, with up to 8 atoms, from stretched and bent ones. It's the lowest form that any start reached, even if its bonds changed. Other isomers weren't searched for, and may lie lower.", "energies": "Differences of single points on those structures, with all electrons and scalar relativity (X2C), in x2c-TZVPPall with diffuse s, p and d functions (on H, x2c-TZVPall with a diffuse s). Each electronic state is the lowest found in ωB97X-D3(BJ), and the other methods start from it. Open shells are unrestricted, and so is a singlet where that was found to lower it. The main method is ωB97M-V, whose VV10 term is added after convergence, and B2GP-PLYP is a double hybrid. Each species has the spin that is lowest in ωB97M-V, unless all three other functionals put another lower. PBE0, and r²SCAN more so, tend to spread a hole or an extra electron too widely, which makes such ions too stable. An anion counts only if it holds its electron, in ωB97M-V and at its own structure, since the energy of one that doesn't depends on the basis.", "shared_terms": "Every method's value includes the same spin–orbit shift, from two-component X2C with Boettger's screening, in a split-valence basis, with 30% exact and 70% non-collinear Slater exchange, whose spin part is scaled where a transition metal's spin would otherwise change. In tests that scaling itself lowered a state by up to 0.14 eV (2% of an ionisation energy), and which states had it isn't recorded. The shift can also miss much of a degenerate level's lowering, which matters most in small radicals of heavy metals. Adiabatic values and thresholds are for 0 K, with the same unscaled zero-point energies. Vertical ones have none. An affinity is positive where the anion lies below the neutral.", "neutrals_whose_search_was_refined_in_PBE0-D3(BJ)_in_dft": ["Ti(NEtMe)3", "Ti(NEtMe)2", "NEtMe"]}, "checks_against_measurements": ["On 24 measured vertical ionisation energies of transition metals' compounds (d⁰ and d¹⁰ halides and oxides, metallocenes and two carbonyls), ωB97M-V is off by a mean of 0.22 eV (2.3%), which passes the limit of 5% that was set beforehand, as do its trends. It had no case like this one, so this counts as unchecked.", "On 23 measured adiabatic ionisation energies of transition metals' compounds (small oxides, carbonyls, Cp compounds and three monofluorides), ωB97M-V is off by a mean of 0.22 eV (2.9%), which passes the limit of 5% that was set beforehand, as do its trends. It had no case like this one, so this counts as unchecked.", "On 36 measured adiabatic electron affinities of transition metals' compounds (mostly oxides and carbonyls, with only two halides), ωB97M-V is off by a mean of 0.20 eV (9.8%), which passes the limit of 12% that was set beforehand, as do its trends. It had no case like this one, so this counts as unchecked.", "On 14 measured vertical detachment energies (two thirds of them of metal halides' closed-shell anions), ωB97M-V is off by a mean of 0.13 eV (2.7%), but that is too few to judge. It gave no value for 1 more. Its mean signed error is -2.0%, and its largest is 0.22 eV. Its differences between related molecules are 17% off, and 5 of the 5 that are clearly not zero have the right sign. The other methods' mean errors are PBE0-D3(BJ) 11.1% on 14, r²SCAN-D4 15.0% on 14, B2GP-PLYP-D3(BJ) 5.4% on 14, CCSD(T) 1.2% on 14.", "On 16 measured thresholds of dissociative ionisation (of halomethanes, three hydrides and three carbonyls), ωB97M-V is off by a mean of 0.25 eV (2.1%), which passes the limit of 3% that was set beforehand, as do its trends. It had no case like this one, so this counts as unchecked.", "Vertical affinities and the other thresholds have no check of their own."], "check_of_the_search": "120 of these molecules, of up to 25 atoms, were drawn at random and calculated again from other starts, with twice the search. Of 63 main-group ones, 59 kept their ionisation energies and adiabatic affinity within 0.05 eV (about 0.5% of an ionisation energy), and in 1 a value changed by over 0.2 eV or only one search found the ion. Of 57 with a transition metal, 54 kept their ionisation energies and adiabatic affinity within 0.05 eV (about 0.5% of an ionisation energy), and in none a value changed by over 0.2 eV or only one search found the ion.", "check_in_a_second_code": "Psi4 1.11 repeated ωB97M-V's single points for 56 small molecules drawn at random, from its own first guess and with no search for the electronic state. Of 99 adiabatic ionisation energies and affinities, 88 agree within 0.02 eV (about 0.2% of an ionisation energy, or 1% of an affinity), and 9 differ by over 0.1 eV. In 8 of those Psi4's total energies are the higher, as they would be if it stopped in a higher state. The median difference is 0.3 meV. ", "doubts": ["Some of these results are doubtful; see the notes after them."], "ionisation": {"vertical_ionisation_energy": {"eV": {"ωB97M-V": 6.0, "PBE0-D3(BJ)": 5.79, "r²SCAN-D4": 5.56, "B2GP-PLYP-D3(BJ)": 5.46}, "agreement": "They agree on its sign, and span 0.54 eV (9% of ωB97M-V's).", "of_which_eV": {"spin–orbit": 0.0}}, "adiabatic_ionisation_energy": {"the_ion_is": "rearranged", "eV": {"ωB97M-V": 5.42, "PBE0-D3(BJ)": 5.21, "r²SCAN-D4": 5.02, "B2GP-PLYP-D3(BJ)": 4.91}, "agreement": "They agree on its sign, and span 0.51 eV (9% of ωB97M-V's).", "of_which_eV": {"zero-point": 0.06, "spin–orbit": 0.0}}, "the_ion's_relaxation_from_the_neutral's_structure_in_ωB97M-V_eV": -0.64, "the_orbital_that_is_emptied_in_ωB97M-V": {"percent_on": {"Ti 3d": 77, "Ti 4s": 15}, "rms_radius_Å": 1.3, "without_that_electron_it_is_a": "singlet"}, "notes": ["Ti(NEtMe)3⁺ has 3 new Ti–C contacts at a bonding distance (2.66 Å).", "A spectrum is unlikely to show the adiabatic value, since that form is so unlike the neutral, and a barrier may lie between them."]}, "attachment": {"adiabatic_electron_affinity": {"eV": {"ωB97M-V": 0.18, "PBE0-D3(BJ)": 0.2, "r²SCAN-D4": 0.16, "B2GP-PLYP-D3(BJ)": 0.05}, "agreement": "They leave its sign open, as one is within 0.05 eV of zero, and span 0.15 eV (83% of ωB97M-V's).", "of_which_eV": {"zero-point": 0.13, "spin–orbit": 0.0}}, "anion's_vertical_detachment_energy": {"eV": {"ωB97M-V": 0.54, "PBE0-D3(BJ)": 0.56, "r²SCAN-D4": 0.5, "B2GP-PLYP-D3(BJ)": 0.44}, "agreement": "They agree on its sign, and span 0.12 eV (22% of ωB97M-V's).", "of_which_eV": {"spin–orbit": 0.0}}, "the_extra_electron's_orbital_in_the_relaxed_anion_in_ωB97M-V": {"percent_on": {"Ti 3d": 88, "Ti 4s": 4}, "rms_radius_Å": 1.3, "without_that_electron_it_is_a": "doublet"}, "notes": ["At the neutral's structure, Ti(NEtMe)3⁻ isn't bound in these calculations, so no vertical affinity is given."]}, "breaking": {"a_threshold_is": "The least energy that an electron has to bring, for two parts at rest in their lowest forms. An ion can appear later than that, since no barrier or rate of breaking is calculated, and attachment happens only at the molecule's resonances, which aren't calculated either. A negative threshold means that the step gives out energy. To break a bond into neutrals or an ion pair, an electron usually has to excite the molecule first, which can take several eV more than the energy given. Only the breaks that are listed were calculated, and another, such as one within a ligand or the loss of H2 or HX, may need less.", "breaks": [{"parts": [{"species": "Ti(NEtMe)2", "name": "bis(ethylmethylamido)titanium", "spins": {"Ti(NEtMe)2": "triplet", "Ti(NEtMe)2⁺": "doublet", "Ti(NEtMe)2⁻": "doublet"}, "in_ωB97M-V_eV": {"adiabatic ionisation energy, to Ti(NEtMe)2⁺ (rearranged)": 5.22, "adiabatic electron affinity": 0.37}, "notes": ["Ti(NEtMe)2⁺ has 2 new Ti–C contacts at a bonding distance (2.55 Å).", "In the search's def2-SVP, the lowest form with the neutral's bonds is a doublet 0.4 eV higher, which may not be a minimum."]}, {"species": "NEtMe", "name": "ethylmethylaminyl radical", "spins": {"NEtMe": "doublet", "NEtMe⁺": "singlet", "NEtMe⁻": "singlet"}, "in_ωB97M-V_eV": {"adiabatic ionisation energy, to NEtMe⁺ (rearranged)": 5.19, "adiabatic electron affinity": 0.57}, "notes": ["NEtMe⁺ has 1 stretched or broken C–H bond (1.97 Å) and 1 new N–H contact at a bonding distance (1.02 Å).", "In the search's def2-SVP, the lowest form with the neutral's bonds is a triplet 3.6 eV higher, which may not be a minimum."]}], "thresholds": [{"bond dissociation energy at 0 K": "Ti(NEtMe)3 → Ti(NEtMe)2 + NEtMe", "eV": {"ωB97M-V": 3.51, "PBE0-D3(BJ)": 3.37, "r²SCAN-D4": 3.33, "B2GP-PLYP-D3(BJ)": 3.61}, "agreement": "They agree on its sign, and span 0.28 eV (8% of ωB97M-V's).", "of_which_eV": {"zero-point": -0.13, "spin–orbit": 0.0}}, {"dissociative ionisation": "e⁻ + Ti(NEtMe)3 → Ti(NEtMe)2⁺ (rearranged) + NEtMe + 2 e⁻", "eV": {"ωB97M-V": 8.74, "PBE0-D3(BJ)": 8.61, "r²SCAN-D4": 8.58, "B2GP-PLYP-D3(BJ)": 8.77}, "agreement": "They agree on its sign, and span 0.19 eV (2% of ωB97M-V's).", "of_which_eV": {"zero-point": -0.09, "spin–orbit": 0.0}, "dissociation_energy_of_Ti(NEtMe)3⁺_into_these_in_ωB97M-V_eV": 3.32}, {"dissociative ionisation": "e⁻ + Ti(NEtMe)3 → Ti(NEtMe)2 + NEtMe⁺ (rearranged) + 2 e⁻", "eV": {"ωB97M-V": 8.71, "PBE0-D3(BJ)": 8.65, "r²SCAN-D4": 8.69, "B2GP-PLYP-D3(BJ)": 8.78}, "agreement": "They agree on its sign, and span 0.13 eV (1% of ωB97M-V's).", "of_which_eV": {"zero-point": 0.0, "spin–orbit": 0.0}, "dissociation_energy_of_Ti(NEtMe)3⁺_into_these_in_ωB97M-V_eV": 3.29}, {"dissociative attachment": "e⁻ + Ti(NEtMe)3 → Ti(NEtMe)2⁻ + NEtMe", "eV": {"ωB97M-V": 3.14, "PBE0-D3(BJ)": 3.16, "r²SCAN-D4": 3.15, "B2GP-PLYP-D3(BJ)": 3.47}, "agreement": "They agree on its sign, and span 0.33 eV (11% of ωB97M-V's).", "of_which_eV": {"zero-point": -0.18, "spin–orbit": 0.0}, "dissociation_energy_of_Ti(NEtMe)3⁻_into_these_in_ωB97M-V_eV": 3.33}, {"dissociative attachment": "e⁻ + Ti(NEtMe)3 → Ti(NEtMe)2 + NEtMe⁻", "eV": {"ωB97M-V": 2.95, "PBE0-D3(BJ)": 2.88, "r²SCAN-D4": 2.82, "B2GP-PLYP-D3(BJ)": 3.04}, "agreement": "They agree on its sign, and span 0.22 eV (7% of ωB97M-V's).", "of_which_eV": {"zero-point": -0.21, "spin–orbit": 0.0}, "dissociation_energy_of_Ti(NEtMe)3⁻_into_these_in_ωB97M-V_eV": 3.13}, {"ion pair": "e⁻ + Ti(NEtMe)3 → Ti(NEtMe)2⁺ (rearranged) + NEtMe⁻ + e⁻", "eV": {"ωB97M-V": 8.17, "PBE0-D3(BJ)": 8.12, "r²SCAN-D4": 8.08, "B2GP-PLYP-D3(BJ)": 8.2}, "agreement": "They agree on its sign, and span 0.12 eV (1% of ωB97M-V's).", "of_which_eV": {"zero-point": -0.17, "spin–orbit": 0.0}}]}], "notes": ["In ωB97M-V the lowest dissociative ionisation here is e⁻ + Ti(NEtMe)3 → Ti(NEtMe)2 + NEtMe⁺ (rearranged) + 2 e⁻, at 8.71 eV. Another is lower in PBE0-D3(BJ) and r²SCAN-D4.", "In ωB97M-V the lowest dissociative attachment here is e⁻ + Ti(NEtMe)3 → Ti(NEtMe)2 + NEtMe⁻, at 2.95 eV. It's the lowest in the other methods too."]}, "structures": [{"species": "Ti(NEtMe)3", "spin": "doublet", "⟨S²⟩_in_ωB97M-V": 0.75, "in_ωB97X-D3(BJ)": {"parts": [{"part": "Ti", "count": 1, "Hirshfeld_charge_e": 0.43, "Hirshfeld_spin": 0.96}, {"part": "NEtMe", "count": 3, "distances_Å": {"Ti–N": 1.923}, "Hirshfeld_charge_e": -0.14, "Hirshfeld_spin": 0.02}], "angles_degrees": {"N–Ti–N": [119, 122]}, "zero_point_energy_eV": 9.025, "atoms_Å": "Ti 0.000 0.000 0.000; C 0.475 3.245 -0.415; C 1.442 2.651 0.602; N 1.148 1.262 0.886; C 1.962 0.720 1.958; H -0.562 3.181 -0.046; H 0.706 4.304 -0.608; H 0.520 2.706 -1.375; H 1.390 3.242 1.540; H 2.484 2.761 0.234; H 1.782 1.237 2.922; H 1.742 -0.352 2.114; H 3.045 0.797 1.736; C -0.881 -3.817 0.766; C -1.564 -2.483 0.453; N -0.908 -1.326 1.043; C -1.015 -1.257 2.489; H -1.398 -4.648 0.260; H 0.166 -3.799 0.423; H -0.882 -4.034 1.846; H -2.623 -2.526 0.783; H -1.584 -2.351 -0.642; H -0.603 -0.305 2.858; H -2.073 -1.303 2.815; H -0.474 -2.074 3.003; C 2.115 0.302 -2.495; C 0.671 0.290 -2.981; N -0.261 0.024 -1.906; C -1.629 -0.128 -2.365; H 2.811 0.498 -3.326; H 2.380 -0.670 -2.048; H 2.274 1.077 -1.728; H 0.434 1.260 -3.469; H 0.559 -0.479 -3.772; H -2.313 -0.289 -1.513; H -1.988 0.773 -2.901; H -1.746 -0.992 -3.051"}}, {"species": "Ti(NEtMe)3⁺", "spin": "singlet", "spins_relaxed": ["singlet", "triplet"], "starts_relaxed": {"by the learned potential": 40, "by DFT": 4}, "in_ωB97X-D3(BJ)": {"parts": [{"part": "Ti", "count": 1, "Hirshfeld_charge_e": 0.52}, {"part": "NEtMe", "count": 3, "distances_Å": {"Ti–N": 1.839}, "Hirshfeld_charge_e": 0.16}], "angles_degrees": {"N–Ti–N": [105]}, "zero_point_energy_eV": 9.088, "atoms_Å": "Ti 0.000 0.000 0.000; C -2.329 0.667 -1.106; C -2.394 1.252 0.309; N -1.111 1.082 0.988; C -0.968 1.803 2.237; H -2.216 -0.432 -1.100; H -3.251 0.870 -1.668; H -1.521 1.135 -1.708; H -2.633 2.329 0.245; H -3.209 0.770 0.878; H -1.112 2.888 2.088; H -1.714 1.461 2.976; H 0.034 1.631 2.652; C 1.488 1.970 -0.996; C 2.310 1.422 0.175; N 1.671 0.231 0.730; C 2.470 -0.519 1.680; H 1.353 1.210 -1.795; H 1.998 2.809 -1.488; H 0.507 2.364 -0.671; H 3.322 1.161 -0.184; H 2.430 2.203 0.948; H 2.709 0.097 2.565; H 1.914 -1.404 2.015; H 3.424 -0.845 1.227; C 0.702 -1.918 -1.704; C 0.079 -2.666 -0.521; N -0.485 -1.719 0.437; C -1.315 -2.301 1.474; H -0.039 -1.266 -2.215; H 1.590 -1.331 -1.407; H 1.049 -2.612 -2.481; H -0.722 -3.330 -0.894; H 0.838 -3.309 -0.040; H -1.711 -1.507 2.121; H -2.161 -2.861 1.037; H -0.732 -3.001 2.097"}}, {"species": "Ti(NEtMe)3⁻", "spin": "triplet", "⟨S²⟩_in_ωB97M-V": 2.0, "spins_relaxed": ["singlet", "triplet"], "electronic_energies_of_other_low_spins_over_this_one_eV": {"singlet": {"ωB97M-V": 0.2, "PBE0-D3(BJ)": 0.2, "r²SCAN-D4": 0.15, "B2GP-PLYP-D3(BJ)": 0.17, "note": "This is a mixture of spins (⟨S²⟩ is 0.84 in ωB97M-V), so the pure singlet's gap may differ much. It's probably about twice as large."}}, "starts_relaxed": {"by the learned potential": 72, "by DFT": 6}, "in_ωB97X-D3(BJ)": {"parts": [{"part": "Ti", "count": 1, "Hirshfeld_charge_e": 0.21, "Hirshfeld_spin": 1.74}, {"part": "NEtMe", "count": 3, "distances_Å": {"Ti–N": 2.022}, "Hirshfeld_charge_e": -0.4, "Hirshfeld_spin": 0.09}], "angles_degrees": {"N–Ti–N": [112, 117]}, "zero_point_energy_eV": 8.894, "atoms_Å": "Ti 0.000 0.000 0.000; C -0.884 3.014 -0.389; C -1.542 2.514 0.895; N -1.223 1.134 1.143; C -1.722 0.697 2.417; H -1.199 2.392 -1.246; H -1.151 4.062 -0.607; H 0.213 2.938 -0.308; H -1.204 3.164 1.741; H -2.646 2.679 0.830; H -1.342 1.316 3.267; H -2.837 0.732 2.489; H -1.416 -0.344 2.618; C 2.161 0.279 2.351; C 2.809 0.759 1.054; N 1.885 0.741 -0.046; C 2.494 1.237 -1.247; H 1.301 0.918 2.608; H 2.880 0.295 3.190; H 1.781 -0.750 2.238; H 3.223 1.785 1.221; H 3.708 0.124 0.844; H 3.372 0.626 -1.576; H 1.769 1.229 -2.080; H 2.873 2.285 -1.149; C 2.036 -2.560 -0.732; C 0.710 -3.061 -0.168; N -0.200 -1.996 0.155; C -1.463 -2.517 0.614; H 1.867 -1.958 -1.641; H 2.553 -1.908 -0.012; H 2.699 -3.404 -0.990; H 0.253 -3.763 -0.908; H 0.922 -3.694 0.730; H -2.179 -1.698 0.800; H -1.939 -3.202 -0.126; H -1.374 -3.098 1.565"}}], "notes_on_the_results": {"doubts": ["In ωB97M-V, Ti(NEtMe)2⁻ is a mixture of spins (⟨S²⟩ is 0.90, against 0.75 for a pure doublet), and no energy is corrected for that."]}, "run_times": ["ωB97X-D3(BJ) relaxations of a neutral species, with its vibrations, and its single points in four functionals and with spin–orbit coupling, and its ions at that structure, its Hartree–Fock orbitals and its dipole in small fields, in PySCF (37 atoms): 5,644 s on 16 vCPUs (AMD EPYC).", "search over the ions' shapes, conformers and spins, with the learned potential OrbMol-v2, 3 runs (12 to 37 atoms): 121 to 284 s each on 4 vCPUs (AMD EPYC, Intel Xeon).", "ωB97X-D3(BJ) relaxations of a cation, with its vibrations, and its single points in four functionals and with spin–orbit coupling, in PySCF (37 atoms): 3,737 s on 16 vCPUs (AMD EPYC).", "ωB97X-D3(BJ) relaxations of an anion, with its vibrations, and its single points in four functionals and with spin–orbit coupling, in PySCF (37 atoms): 11,495 s on 16 vCPUs (AMD EPYC).", "ωB97X-D3(BJ) relaxations of a neutral species, with its vibrations, and its single points in four functionals and with spin–orbit coupling, and its ions at that structure, its Hartree–Fock orbitals and its dipole in small fields, in PySCF (25 atoms): 3,339 s on 8 vCPUs (Intel Xeon).", "ωB97X-D3(BJ) relaxations of a cation, with its vibrations, and its single points in four functionals and with spin–orbit coupling, in PySCF (25 atoms): 2,202 s on 8 vCPUs (Intel Xeon).", "ωB97X-D3(BJ) relaxations of an anion, with its vibrations, and its single points in four functionals and with spin–orbit coupling, in PySCF (25 atoms): 6,179 s on 8 vCPUs (AMD EPYC).", "ωB97X-D3(BJ) relaxations of a neutral species, with its vibrations, and its single points in four functionals and with spin–orbit coupling, and its ions at that structure, its Hartree–Fock orbitals and its dipole in small fields, in PySCF (12 atoms): 809 s on 4 vCPUs (AMD EPYC).", "ωB97X-D3(BJ) relaxations of a cation, with its vibrations, and its single points in four functionals and with spin–orbit coupling, in PySCF (12 atoms): 528 s on 4 vCPUs (AMD EPYC).", "ωB97X-D3(BJ) relaxations of an anion, with its vibrations, and its single points in four functionals and with spin–orbit coupling, in PySCF (12 atoms): 595 s on 4 vCPUs (AMD EPYC)."]}